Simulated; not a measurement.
{"formula": "NiMn2Te4", "space_group": "Fd-3m", "property": "orbital make-up of the electronic states", "method": {"name": "r²SCAN, with Löwdin's projections of the states", "program": "our DFT code", "known_error": "In our tests on 61 crystals, our DFT code and VASP agreed within 0.05 eV on a centre and 1 point on a share nine times in ten, but another choice of orbitals often changes a share by 10 to 60% of itself, and typically moves a centre by 0.1 eV, or by 0.3 for an early metal's d and 0.7 for a metal's p."}, "notes": ["Our DFT code projects the states on free atoms' orbitals, made orthogonal by Löwdin's method, and our own script averages over energy, so counts and shares are approximate.", "A shell's centre is the mean energy of the middle 80% of its filled states, over all its element's atoms, and its marks are the means around their 10% and 90% points. Its count includes its share of the bonds, so a formally empty shell has one too.", "Energies are from the Fermi level, and states are counted down to −12 eV, or −17 for Te 5s and Te 5p. A shell may have gaps between its marks, so its centre is a mean and needn't be a level. Weight in a distant band can pull a mark far out, and the centre too.", "Densities of states are of both spins, and are converged to about 5%, except beside narrow peaks and in dips. Those at the Fermi level are averaged over about 0.1 eV, so beside a steep edge they take in its tail.", "The rest of the states lies in shells that aren't named, such as most elements' outer s, or in no orbital, as between the atoms. Most metals' empty p shells aren't projected on, so their neighbours' counts and shares take in part of that weight.", "These states are calculated without spin–orbit coupling, which would split Te 5p.", "The remaining notes are on the crystal's structure and ground state.", "r²SCAN can give a metal moments that are too large, or that the real one lacks, and can choose the wrong order."], "values": {"filled_shells": {"Ni 3d": {"electrons_per_atom": 8.9, "centre_eV": -1.93, "lower_mark_eV": -3.6, "upper_mark_eV": -0.7}, "Mn 3d": {"electrons_per_atom": 5.5, "centre_eV": -3.47, "lower_mark_eV": -4.6, "upper_mark_eV": -1.6}, "Te 5s": {"electrons_per_atom": 1.9, "centre_eV": -11.51, "lower_mark_eV": -12.3, "upper_mark_eV": -8.8}, "Te 5p": {"electrons_per_atom": 4.5, "centre_eV": -3.14, "lower_mark_eV": -5.2, "upper_mark_eV": -1.0}}, "states_at_the_fermi_level_per_eV_per_atom": 0.59, "mean_states_per_eV_per_atom_in_ranges_from_the_fermi_level": {"−1.5 to 0 eV": 0.74, "−0.3 to 0 eV": 0.44, "0 to 0.3 eV": 0.49, "0 to 1.5 eV": 0.53}, "shares_at_the_fermi_level_percent": {"Te 5p": 51, "Ni 3d": 30, "Mn 3d": 12, "Te 5s": 2, "the rest": 5}, "states_at_the_fermi_level_per_eV_per_atom_of_its_element": {"Ni 3d": 1.24, "Mn 3d": 0.25, "Te 5s": 0.022, "Te 5p": 0.52}}, "structure": {"origin_choice": 2, "cell": {"a": 11.194}, "sites": [["Ni", "8a", 0.125, 0.125, 0.125], ["Mn", "16d", 0.5, 0.5, 0.5], ["Te", "32e", 0.253, 0.253, 0.253]], "relaxed_in": "r²SCAN", "starting_structure": "a calculated one from the Alexandria database"}, "ground_state": {"method": "r²SCAN", "program": "our DFT code", "energy_above_hull_meV_per_atom": 68, "magnetic_order": "ferrimagnetic"}, "notes_on_the_results": {"notes": ["Within 1.5 eV of the Fermi level the density of states, per eV and atom and averaged over about 0.1 eV, is highest (1.29) at the lower end of that range. Within 1.5 eV of the Fermi level it is lowest (0.35) at +0.60 eV."]}, "run_times": {"this_property": ["Our DFT code, r²SCAN single point with density of states (14 atoms, 6×6×6 k-mesh, 10×10×10 k-mesh for the density of states, spin-polarised): 48 s on 16 vCPUs (AMD EPYC)."]}}